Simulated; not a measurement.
{"material": "amorphous Hf₀.₆Al₀.₄O₁.₈ on Si", "family": "amorphous insulators on silicon, germanium and other cubic channels", "design": {"channel": "Si", "host": "Hf", "guest": "Al", "share": 0.4, "nitrogen": 0}, "what": "one cell of amorphous Hf₀.₆Al₀.₄O₁.₈", "formula": "Al16Hf24O72", "method": "Quenched from the melt with the learned potential PET-MAD, which also gave the vibrations, and relaxed with its cell in r²SCAN (our DFT code). The gap with vibrations is from one snapshot, so its difference from the gap at rest is noisy. A gap is at Γ. It passes over one filled level for every 20 anions, and up to as many empty ones that are spread over fewer than ten atoms. The optical permittivity is from r²SCAN in VASP.", "check_against_measurements": {"summary": "This method failed its check, against internal photoemission from one group on 12 channels and photoemission from seven groups on silicon. Between channels, a change in the insulator's conduction edge over the channel's valence edge was 0.68 eV off (root mean square), where 0.5 was allowed and predicting no change gives 0.70. A change of insulator was 0.69 eV off for electrons, against 0.64, and 0.87 for holes, against 0.92. Without silica, both were about twice as far off as predicting no change. Against internal photoemission, the conduction edges of insulators other than silica lay 0.5 eV too low on silicon, on average, and 0.5 eV too high on germanium. Barriers for holes were 0.7 eV too high on average, and Al₂O₃'s and HfO₂'s on silicon 0.9 to 2.3 eV too high. Nine of the alloy channels weren't compared, SiGe among them. The channel's gap, which the barrier for electrons subtracts, is unchecked, as are the density, the permittivity and the bonds.", "properties": {}}, "caveats": ["By our own rule, a cell is partly crystallised if its cations' strongest Bragg peak is over half a perfect crystal's. Glassy ones have 0.15 to 0.4 of it, and some lie between.", "The hybrid's gaps of these glasses can miss those of real films by about 2 eV either way. Silica's is 9.9 eV against a measured 8.9 (Afanas'ev and Stesmans, 2000)."], "quench_ps": 14.1, "partly_crystallised": false, "density_g_cm3": 6.984, "optical_permittivity_zz": 3.596, "gap_ev": {"r2scan": 4.588, "hse06": 5.66, "dielectric_dependent_pbe0": 6.682, "dielectric_dependent_pbe0_with_vibrations": 6.425}, "cations": {"Al": {"anions_around": 4.5, "median_bond_angstrom": 1.806}, "Hf": {"anions_around": 6.292, "median_bond_angstrom": 2.101}}, "largest_force_left_ev_angstrom": 0.035, "structure_from_learned_potential": {"lattice_angstrom": [[11.218, 0.0, 0.0], [0.0, 11.218, 0.0], [0.0, 0.0, 11.218]], "sites_fractional": [["O", 0.9636, 0.8597, 0.4687], ["O", 0.6428, 0.786, 0.3612], ["O", 0.6284, 0.0749, 0.3424], ["Hf", 0.0379, 0.5859, 0.1837], ["Al", 0.0132, 0.4107, 0.5948], ["O", 0.5581, 0.3603, 0.688], ["O", 0.7747, 0.6021, 0.3236], ["Hf", 0.3516, 0.5946, 0.8835], ["Al", 0.3438, 0.2291, 0.1142], ["O", 0.4551, 0.2902, 0.0214], ["Al", 0.3566, 0.5503, 0.2162], ["O", 0.8201, 0.0417, 0.0236], ["O", 0.8455, 0.3619, 0.889], ["Al", 0.8559, 0.3869, 0.183], ["Al", 0.7414, 0.0969, 0.6854], ["Al", 0.5786, 0.8021, 0.8328], ["Hf", 0.0221, 0.9515, 0.6195], ["O", 0.0069, 0.6646, 0.3312], ["Hf", 0.5897, 0.6064, 0.3319], ["O", 0.5958, 0.9524, 0.8865], ["O", 0.9068, 0.8352, 0.9098], ["O", 0.4115, 0.4108, 0.5202], ["Hf", 0.8201, 0.7672, 0.3832], ["Hf", 0.0622, 0.7685, 0.8562], ["O", 0.2469, 0.2938, 0.3894], ["O", 0.8735, 0.6255, 0.5203], ["O", 0.4784, 0.208, 0.4898], ["Al", 0.0139, 0.9648, 0.3341], ["O", 0.1186, 0.0245, 0.464], ["O", 0.4842, 0.7245, 0.9291], ["O", 0.8577, 0.3996, 0.5707], ["O", 0.4543, 0.9014, 0.4945], ["O", 0.7007, 0.5492, 0.6819], ["O", 0.3592, 0.9762, 0.832], ["O", 0.9983, 0.7236, 0.0704], ["Hf", 0.1832, 0.0401, 0.8549], ["Hf", 0.4485, 0.9811, 0.6671], ["O", 0.6089, 0.1153, 0.0487], ["O", 0.4748, 0.1534, 0.7369], ["O", 0.6232, 0.4547, 0.9074], ["O", 0.7324, 0.7976, 0.565], ["Al", 0.6094, 0.122, 0.486], ["O", 0.0454, 0.4005, 0.7462], ["O", 0.896, 0.8747, 0.2538], ["O", 0.6105, 0.6044, 0.1374], ["O", 0.7369, 0.1934, 0.5518], ["Hf", 0.5583, 0.436, 0.0659], ["Hf", 0.4803, 0.7479, 0.1072], ["O", 0.0829, 0.179, 0.928], ["O", 0.6189, 0.0241, 0.6113], ["Hf", 0.2797, 0.9119, 0.4403], ["O", 0.1598, 0.8681, 0.3036], ["O", 0.1199, 0.9203, 0.9814], ["O", 0.3101, 0.7951, 0.0929], ["O", 0.1958, 0.2734, 0.1461], ["Al", 0.1641, 0.3653, 0.2757], ["Al", 0.0629, 0.2712, 0.0525], ["O", 0.5289, 0.8184, 0.6876], ["Al", 0.4373, 0.2785, 0.6317], ["O", 0.1325, 0.8974, 0.7534], ["O", 0.9143, 0.2583, 0.1004], ["Hf", 0.1936, 0.3157, 0.8231], ["O", 0.6397, 0.4808, 0.4556], ["O", 0.0823, 0.4098, 0.9765], ["O", 0.0174, 0.4065, 0.2387], ["O", 0.4221, 0.5944, 0.7264], ["O", 0.4263, 0.2218, 0.2501], ["O", 0.7153, 0.724, 0.8426], ["O", 0.2972, 0.1841, 0.8881], ["O", 0.4245, 0.6803, 0.2674], ["Hf", 0.0594, 0.6846, 0.5052], ["Hf", 0.8094, 0.6942, 0.6849], ["Hf", 0.822, 0.6834, 0.9931], ["Hf", 0.5194, 0.5247, 0.6005], ["O", 0.201, 0.7855, 0.5339], ["O", 0.7559, 0.825, 0.0712], ["Al", 0.6747, 0.9599, 0.0273], ["Hf", 0.8737, 0.2353, 0.4462], ["O", 0.1127, 0.1117, 0.6946], ["Al", 0.7963, 0.4936, 0.449], ["O", 0.0597, 0.017, 0.1772], ["Al", 0.4139, 0.3224, 0.383], ["O", 0.398, 0.548, 0.0635], ["O", 0.1903, 0.6562, 0.8849], ["O", 0.4592, 0.4472, 0.2786], ["Al", 0.5753, 0.8038, 0.5209], ["Hf", 0.507, 0.0593, 0.2221], ["O", 0.8198, 0.3667, 0.3391], ["Hf", 0.2302, 0.9367, 0.1522], ["O", 0.3089, 0.043, 0.5707], ["O", 0.5103, 0.6633, 0.4914], ["O", 0.0369, 0.2736, 0.5157], ["O", 0.7078, 0.3429, 0.1153], ["O", 0.3585, 0.9784, 0.284], ["O", 0.5531, 0.9093, 0.1276], ["O", 0.9857, 0.7566, 0.6768], ["Hf", 0.7097, 0.3914, 0.7675], ["O", 0.8778, 0.5312, 0.1053], ["O", 0.9253, 0.604, 0.8514], ["O", 0.2777, 0.2825, 0.6603], ["Hf", 0.1912, 0.1803, 0.5395], ["Hf", 0.4638, 0.1129, 0.9126], ["Al", 0.9715, 0.4543, 0.8766], ["O", 0.1001, 0.5205, 0.5347], ["O", 0.7186, 0.1927, 0.8119], ["O", 0.874, 0.0181, 0.6754], ["Hf", 0.7713, 0.2147, 0.9942], ["O", 0.2087, 0.5162, 0.238], ["O", 0.3114, 0.426, 0.8661], ["O", 0.3548, 0.0733, 0.076], ["O", 0.9197, 0.0925, 0.3699], ["Hf", 0.9411, 0.9154, 0.0803]]}, "structure_after_r2scan": {"lattice_angstrom": [[11.285, -0.005, 0.111], [-0.005, 11.255, -0.046], [0.111, -0.046, 10.985]], "sites_fractional": [["O", 0.9674, 0.854, 0.4681], ["O", 0.648, 0.7845, 0.3586], ["O", 0.631, 0.0835, 0.3371], ["Hf", 0.0422, 0.5825, 0.1701], ["Al", 0.0131, 0.4082, 0.5968], ["O", 0.5562, 0.3611, 0.6919], ["O", 0.7762, 0.597, 0.3229], ["Hf", 0.3453, 0.6025, 0.8886], ["Al", 0.343, 0.2312, 0.1094], ["O", 0.4599, 0.2906, 0.0171], ["Al", 0.3587, 0.5523, 0.2202], ["O", 0.8193, 0.0444, 0.0228], ["O", 0.8471, 0.3533, 0.8818], ["Al", 0.8548, 0.3887, 0.186], ["Al", 0.7334, 0.0914, 0.689], ["Al", 0.5787, 0.8052, 0.8318], ["Hf", 0.0174, 0.9516, 0.62], ["O", 0.0077, 0.6608, 0.3225], ["Hf", 0.5934, 0.6033, 0.332], ["O", 0.5988, 0.9554, 0.8841], ["O", 0.9047, 0.8359, 0.9041], ["O", 0.4116, 0.4123, 0.5236], ["Hf", 0.8233, 0.7626, 0.3824], ["Hf", 0.0611, 0.7707, 0.855], ["O", 0.2468, 0.2968, 0.3926], ["O", 0.8762, 0.6193, 0.5203], ["O", 0.4776, 0.2094, 0.4879], ["Al", 0.0151, 0.9606, 0.3348], ["O", 0.1188, 0.0204, 0.4644], ["O", 0.4817, 0.7292, 0.9281], ["O", 0.8549, 0.3981, 0.5853], ["O", 0.4538, 0.8964, 0.4892], ["O", 0.698, 0.5495, 0.6812], ["O", 0.3584, 0.9794, 0.8312], ["O", 0.9921, 0.7237, 0.0655], ["Hf", 0.1834, 0.0442, 0.8529], ["Hf", 0.4461, 0.9802, 0.6631], ["O", 0.6084, 0.1163, 0.0537], ["O", 0.4747, 0.1525, 0.7309], ["O", 0.6345, 0.4514, 0.9039], ["O", 0.7361, 0.7942, 0.5665], ["Al", 0.6095, 0.1269, 0.4848], ["O", 0.0512, 0.4033, 0.7485], ["O", 0.8974, 0.8737, 0.2539], ["O", 0.618, 0.6103, 0.1295], ["O", 0.7319, 0.1976, 0.5604], ["Hf", 0.5612, 0.4387, 0.0606], ["Hf", 0.4819, 0.7506, 0.1095], ["O", 0.0869, 0.1842, 0.9332], ["O", 0.618, 0.0201, 0.6036], ["Hf", 0.2797, 0.9063, 0.4383], ["O", 0.1591, 0.8654, 0.3003], ["O", 0.1195, 0.9211, 0.9794], ["O", 0.3109, 0.7943, 0.0927], ["O", 0.1973, 0.2769, 0.1471], ["Al", 0.1648, 0.3701, 0.2801], ["Al", 0.0607, 0.2764, 0.0613], ["O", 0.529, 0.82, 0.6856], ["Al", 0.4362, 0.2808, 0.6325], ["O", 0.1327, 0.8991, 0.7495], ["O", 0.9105, 0.2583, 0.1033], ["Hf", 0.1964, 0.3214, 0.8304], ["O", 0.64, 0.4752, 0.455], ["O", 0.077, 0.4158, 0.9833], ["O", 0.0199, 0.4052, 0.2344], ["O", 0.4141, 0.5993, 0.7275], ["O", 0.4236, 0.2249, 0.248], ["O", 0.7119, 0.7253, 0.845], ["O", 0.2993, 0.188, 0.8906], ["O", 0.4277, 0.6813, 0.2715], ["Hf", 0.0626, 0.6794, 0.4996], ["Hf", 0.8116, 0.6901, 0.6881], ["Hf", 0.815, 0.6825, 0.9968], ["Hf", 0.519, 0.5259, 0.6062], ["O", 0.2083, 0.7714, 0.5258], ["O", 0.7555, 0.8297, 0.0735], ["Al", 0.6756, 0.9629, 0.028], ["Hf", 0.8736, 0.2299, 0.4526], ["O", 0.1084, 0.1114, 0.6949], ["Al", 0.7958, 0.4909, 0.4529], ["O", 0.0591, 0.018, 0.1785], ["Al", 0.4135, 0.3246, 0.3831], ["O", 0.4036, 0.5522, 0.0648], ["O", 0.1809, 0.652, 0.8903], ["O", 0.4618, 0.4497, 0.2789], ["Al", 0.5796, 0.805, 0.5193], ["Hf", 0.5053, 0.0638, 0.2219], ["O", 0.8261, 0.3636, 0.3459], ["Hf", 0.2302, 0.9379, 0.1492], ["O", 0.3073, 0.0409, 0.5684], ["O", 0.518, 0.6622, 0.494], ["O", 0.0345, 0.2693, 0.5189], ["O", 0.7063, 0.3477, 0.1205], ["O", 0.3552, 0.9803, 0.2827], ["O", 0.5526, 0.9113, 0.1285], ["O", 0.9887, 0.7535, 0.6747], ["Hf", 0.7169, 0.3841, 0.7528], ["O", 0.8792, 0.5284, 0.1027], ["O", 0.9151, 0.5996, 0.8487], ["O", 0.277, 0.28, 0.6625], ["Hf", 0.1909, 0.178, 0.5399], ["Hf", 0.4674, 0.1169, 0.9108], ["Al", 0.9674, 0.4534, 0.8788], ["O", 0.0967, 0.513, 0.5229], ["O", 0.7079, 0.1892, 0.8161], ["O", 0.8691, 0.0202, 0.6761], ["Hf", 0.769, 0.2172, 0.9965], ["O", 0.2108, 0.5178, 0.2374], ["O", 0.3122, 0.432, 0.8743], ["O", 0.3572, 0.0747, 0.0739], ["O", 0.9183, 0.0854, 0.3796], ["Hf", 0.9387, 0.9181, 0.0783]]}, "run_times": ["r²SCAN and HSE06 on the channel's crystal in our DFT code (8 atoms): 26 s on 16 vCPUs (Intel Xeon).", "melt, quench and vibrations of the glass with PET-MAD, 6 runs (112 atoms): 1,629 to 2,533 s each on 4 vCPUs (AMD EPYC).", "r²SCAN relaxation of the glass in our DFT code, 6 runs (112 atoms): 223 to 724 s each on 16 vCPUs (AMD EPYC, Intel Xeon).", "levels of the glass in our DFT code, once with HSE06 and twice with dielectric-dependent PBE0, 6 runs (112 atoms): 414 to 774 s each on 16 vCPUs (AMD EPYC, Intel Xeon).", "melt and quench of the insulator on the channel with PET-MAD, 10 runs (216 atoms): 553 to 1,271 s each on 16 vCPUs (AMD EPYC, Intel Xeon).", "r²SCAN relaxation of the stack in our DFT code, 10 runs (216 atoms): 105 to 468 s each on 16 vCPUs (AMD EPYC, Intel Xeon)."]}